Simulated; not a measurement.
{"formula": "Yb4Mn2Sn5", "space_group": "C2/m", "property": "Bader charges", "method": {"name": "r²SCAN, with Bader's analysis of the density", "program": "our DFT code", "known_error": "In our tests on over 100 crystals, our DFT code's and VASP's mean charges of an element differed by 0.01 e in the median, and by about 0.3 e at most, in perchlorates, where our DFT code's match a calculation with all the electrons."}, "notes": ["Sites are numbered by element in the order of the structure's list, and are given only where an element's atoms differ by 0.05 e or more.", "A Bader charge is not an oxidation state: in a salt it's usually smaller, and in an alloy it also counts how the atoms share the space.", "Our own script averages the atoms' charges, and gives any maximum of the density on a bond between two like atoms of a non-metal or metalloid to those atoms.", "Electrons between the atoms, as in an electride, count as an atom's unless the density has a maximum there.", "The values leave out spin–orbit coupling.", "The remaining notes are on the crystal's structure and ground state.", "r²SCAN binds trivalent Yb too weakly, by about 0.6 eV for each Yb atom beyond its usual error, and divalent YbCl₂ by 0.4, in our tests against measurement. It also puts Yb's filled 4f levels too high, which narrows the gap of a compound of divalent Yb or closes it.", "r²SCAN can give a metal moments that are too large, or that the real one lacks, and can choose the wrong order."], "caution": "The crystal's structure or ground state is in some doubt; see the notes after the results.", "structure": {"cell": {"a": 16.74, "b": 4.538, "c": 7.612, "beta": 105.87}, "sites": [["Yb", "4i", 0.352, 0, 0.0677], ["Yb", "4i", 0.423, 0, 0.6432], ["Mn", "4i", 0.2245, 0, 0.6064], ["Sn", "2a", 0, 0, 0], ["Sn", "4i", 0.0685, 0, 0.6577], ["Sn", "4i", 0.1941, 0, 0.2317]], "relaxed_in": "r²SCAN", "starting_structure": "a calculated one from the Materials Project"}, "values": {"mean_charges_e": {"Yb": 1.34, "Mn": 0.31, "Sn": -1.19}, "charges_of_unlike_sites_e": {"Sn1": -0.78, "Sn2": -1.2, "Sn3": -1.4}, "mean_basin_volumes_Å3": {"Yb": 18.3, "Mn": 17.6, "Sn": 33.9}}, "ground_state": {"method": "r²SCAN", "program": "our DFT code", "energy_above_hull_meV_per_atom": 0, "magnetic_order": "antiferromagnetic"}, "notes_on_the_results": {"notes": ["The remaining notes are on the crystal's structure and ground state.", "Spin–orbit coupling takes the ground state's density of states at the Fermi level from 0.72 to 2.74 per eV per atom. So large a change may come from a sharp peak, and is then unreliable."]}, "run_times": {"this_property": ["Our DFT code, r²SCAN single point with Bader charges (11 atoms, 405 k-points, spin-polarised): 5.5 min on 16 vCPUs (AMD EPYC)."]}}